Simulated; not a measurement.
{"formula": "La4GaSiN", "space_group": "Cmcm", "property": "orbital make-up of the electronic states", "method": {"name": "r²SCAN, with Löwdin's projections of the states", "program": "our DFT code", "known_error": "In our tests on 61 crystals, our DFT code and VASP agreed within 0.05 eV on a centre and 1 point on a share nine times in ten, but another choice of orbitals often changes a share by 10 to 60% of itself, and typically moves a centre by 0.1 eV, or by 0.3 for an early metal's d and 0.7 for a metal's p."}, "notes": ["Our DFT code projects the states on free atoms' orbitals, made orthogonal by Löwdin's method, and our own script averages over energy, so counts and shares are approximate.", "A shell's centre is the mean energy of the middle 80% of its filled states, over all its element's atoms, and its marks are the means around their 10% and 90% points. Its count includes its share of the bonds, so a formally empty shell has one too.", "What a shell has below the lowest energy that is counted, as in the 2s bands of N, O and F, is left out, so its count can be short.", "Energies are from the Fermi level, and states are counted down to −12 eV, or −17 for Ga 4s. A shell may have gaps between its marks, so its centre is a mean and needn't be a level. Weight in a distant band can pull a mark far out, and the centre too.", "Densities of states are of both spins, and are converged to about 5%, except beside narrow peaks and in dips. Those at the Fermi level are averaged over about 0.1 eV, so beside a steep edge they take in its tail.", "The rest of the states lies in shells that aren't named, such as most elements' outer s, or in no orbital, as between the atoms. Most metals' empty p shells aren't projected on, so their neighbours' counts and shares take in part of that weight.", "The d shell of La is wide enough to take in part of the neighbours' states, so its weight in the filled states and at the Fermi level can be too high.", "The f shell of La is empty in the free atom, so its count is mixed in from other states, and its weight in the filled states and at the Fermi level depends much on the projection."], "values": {"filled_shells": {"La 5d": {"electrons_per_atom": 1.8, "centre_eV": -1.98, "lower_mark_eV": -5.2, "upper_mark_eV": -0.5}, "La 4f": {"electrons_per_atom": 0.2, "centre_eV": -1.78, "lower_mark_eV": -3.9, "upper_mark_eV": -0.4}, "Ga 4s": {"electrons_per_atom": 1.3, "centre_eV": -5.69, "lower_mark_eV": -6.1, "upper_mark_eV": -4.9}, "Ga 4p": {"electrons_per_atom": 2.3, "centre_eV": -1.03, "lower_mark_eV": -2.0, "upper_mark_eV": -0.3}, "Si 3p": {"electrons_per_atom": 3.1, "centre_eV": -1.63, "lower_mark_eV": -2.4, "upper_mark_eV": -0.9}, "N 2p": {"electrons_per_atom": 3.8, "centre_eV": -3.17, "lower_mark_eV": -4.1, "upper_mark_eV": -1.9}}, "states_at_the_fermi_level_per_eV_per_atom": 0.49, "mean_states_per_eV_per_atom_in_ranges_from_the_fermi_level": {"−1.5 to 0 eV": 0.69, "−0.3 to 0 eV": 0.32, "0 to 0.3 eV": 0.65, "0 to 1.5 eV": 1.17}, "shares_at_the_fermi_level_percent": {"La 5d": 61, "Ga 4p": 20, "La 4f": 9, "Si 3p": 3, "N 2p": 1, "Ga 4s": 1, "the rest": 6}, "states_at_the_fermi_level_per_eV_per_atom_of_its_element": {"La 5d": 0.53, "La 4f": 0.074, "Ga 4s": 0.024, "Ga 4p": 0.67, "Si 3p": 0.1, "N 2p": 0.028}}, "structure": {"cell": {"a": 6.909, "b": 16.365, "c": 6.92}, "sites": [["La", "4c", 0, 0.069, 0.25], ["La", "4c", 0, 0.4221, 0.25], ["La", "8d", 0.25, 0.25, 0], ["Ga", "4c", 0, 0.6153, 0.25], ["Si", "4c", 0, 0.8862, 0.25], ["N", "4c", 0, 0.2709, 0.25]], "relaxed_in": "r²SCAN", "starting_structure": "a calculated one from the Alexandria database"}, "ground_state": {"method": "r²SCAN", "program": "our DFT code", "energy_above_hull_meV_per_atom": 76, "magnetic_order": "none"}, "notes_on_the_results": {"notes": ["Within 1.5 eV of the Fermi level the density of states, per eV and atom and averaged over about 0.1 eV, is highest (3.95) at the upper end of that range. Within 1.5 eV of the Fermi level it is lowest (0.27) at −0.20 eV."]}, "run_times": {"this_property": ["Our DFT code, r²SCAN single point with density of states (14 atoms, 180 k-points, 1,210-point k-mesh for the density of states): 45 s on 16 vCPUs (AMD EPYC)."]}}